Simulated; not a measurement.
{"material": "amorphous Lu₀.₇Zr₀.₃O₁.₆₅ on 4H-SiC", "family": "amorphous insulators on GaN and silicon carbide", "design": {"channel": "4H-SiC", "host": "Lu", "guest": "Zr", "share": 0.3, "nitrogen": 0}, "what": "one periodic stack of amorphous Lu₀.₇Zr₀.₃O₁.₆₅ and 4H-SiC(0001), with two interfaces", "formula": "Lu24Zr10C120H24O68Si120", "method": "Quenched from the melt with the learned potential PET-MAD, and partly relaxed in r²SCAN with the channel's inner planes held. The barriers use this stack's line-up, HSE06 edges for the channel, and dielectric-dependent PBE0 edges for the vibrating glass. The channel is two mirrored halves, whose backs are capped with hydrogen and face each other across a gap.", "check_against_measurements": {"summary": "Barriers for holes were compared with 18 photoemission values from three groups, mostly of simple oxides on GaN. A change of insulator within one group's values was 0.63 eV off, against 1.03 eV for predicting no change, but among the metal oxides alone it was hardly better than predicting no change. Barriers for electrons failed the same check (1.6 eV off, no better than no change), and oxynitrides, the interface's own dipole and the other properties are unchecked.", "properties": {"barrier for holes": {"bar": "missed, with an error in a change of 0.63 eV, where 0.5 was allowed and predicting no change gives 1.03", "least_change_taken_as_resolved": "0.65 eV"}}, "failed": {"barrier for electrons": "an error in a change of 1.63 eV, against a bar of 0.50 and 1.60 for predicting no change"}}, "known_limit": "Against 12 measured cases on GaN and SiC, ten of this method's conduction edges were within about 0.8 eV, as often high as low. MgO's was about 3 eV too low, and that of an oxide of Al and Ti 1.5 eV too high. So a change in the barrier for electrons between insulators was no better than predicting none.", "caveats": ["By our own rule, a cell is partly crystallised if its cations' strongest Bragg peak is over half a perfect crystal's. Glassy ones have 0.15 to 0.4 of it, and some lie between.", "The hybrid's gaps of these glasses can miss those of real films by about 2 eV either way. Silica's is 9.9 eV against a measured 8.9 (Afanas'ev and Stesmans, 2000), and MgO's barriers on GaN are 2.3 eV for holes and 0.1 for electrons, against a measured 1.2 and 2.8 (Supardan and colleagues, 2019)."], "quench_ps": 13.8, "partly_crystallised": false, "strongest_bragg_peak_of_the_cations": 0.265, "barriers_ev": {"electrons": 0.463, "holes": 2.223}, "r2scan_gap_at_one_k_point_ev": 2.742, "largest_force_left_ev_angstrom": 0.06, "structure_from_learned_potential": {"lattice_angstrom": [[9.228, 5.328, 0.0], [-9.228, 5.328, 0.0], [0.0, 0.0, 44.352]], "sites_fractional": [["Si", 0.0005, 0.498, 0.617], ["Si", 0.1671, 0.8334, 0.6173], ["Si", 0.0027, 0.0021, 0.6178], ["Si", 0.1672, 0.3359, 0.617], ["Si", 0.3349, 0.6681, 0.6186], ["Si", 0.3319, 0.1659, 0.6171], ["Si", 0.4994, 0.4976, 0.6205], ["Si", 0.6665, 0.8338, 0.6181], ["Si", 0.4964, 0.9985, 0.6184], ["Si", 0.6688, 0.3322, 0.6189], ["Si", 0.8296, 0.6622, 0.6188], ["Si", 0.8343, 0.1652, 0.6152], ["C", 0.1676, 0.6663, 0.6038], ["C", 0.3326, 0.9998, 0.6032], ["C", 0.1666, 0.1681, 0.6033], ["C", 0.3358, 0.5018, 0.6044], ["C", 0.5004, 0.8342, 0.6041], ["C", 0.5015, 0.333, 0.6047], ["C", 0.6648, 0.6655, 0.605], ["C", 0.834, 0.9972, 0.6032], ["C", 0.6647, 0.1648, 0.6041], ["C", 0.8334, 0.4987, 0.6038], ["C", 0.998, 0.8318, 0.6047], ["C", 0.0006, 0.3334, 0.6025], ["Si", 0.167, 0.6666, 0.5611], ["Si", 0.3334, 1.0, 0.5609], ["Si", 0.1665, 0.1669, 0.5609], ["Si", 0.3343, 0.5006, 0.5615], ["Si", 0.5, 0.8334, 0.5613], ["Si", 0.5005, 0.3337, 0.5617], ["Si", 0.666, 0.6662, 0.5617], ["Si", 0.8334, 0.999, 0.5608], ["Si", 0.6656, 0.1664, 0.5612], ["Si", 0.8331, 0.4997, 0.5612], ["Si", 0.9993, 0.8329, 0.5615], ["Si", 0.0003, 0.3337, 0.5605], ["C", 0.1667, 0.5, 0.547], ["C", 0.3333, 0.8333, 0.547], ["C", 0.1667, 1.0, 0.547], ["C", 0.3333, 0.3333, 0.547], ["C", 0.5, 0.6667, 0.547], ["C", 0.5, 0.1667, 0.547], ["C", 0.6667, 0.5, 0.547], ["C", 0.8333, 0.8333, 0.547], ["C", 0.6667, 1.0, 0.547], ["C", 0.8333, 0.3333, 0.547], ["C", 0.0, 0.6667, 0.547], ["C", 0.0, 0.1667, 0.547], ["Si", 0.1667, 0.5, 0.5043], ["Si", 0.3333, 0.8333, 0.5043], ["Si", 0.1667, 1.0, 0.5043], ["Si", 0.3333, 0.3333, 0.5043], ["Si", 0.5, 0.6667, 0.5043], ["Si", 0.5, 0.1667, 0.5043], ["Si", 0.6667, 0.5, 0.5043], ["Si", 0.8333, 0.8333, 0.5043], ["Si", 0.6667, 1.0, 0.5043], ["Si", 0.8333, 0.3333, 0.5043], ["Si", 0.0, 0.6667, 0.5043], ["Si", 0.0, 0.1667, 0.5043], ["C", 0.1667, 0.6667, 0.4901], ["C", 0.3333, 0.0, 0.4901], ["C", 0.1667, 0.1667, 0.4901], ["C", 0.3333, 0.5, 0.4901], ["C", 0.5, 0.8333, 0.4901], ["C", 0.5, 0.3333, 0.4901], ["C", 0.6667, 0.6667, 0.4901], ["C", 0.8333, 0.0, 0.4901], ["C", 0.6667, 0.1667, 0.4901], ["C", 0.8333, 0.5, 0.4901], ["C", 0.0, 0.8333, 0.4901], ["C", 0.0, 0.3333, 0.4901], ["Si", 0.1667, 0.6667, 0.4476], ["Si", 0.3333, 0.0, 0.4476], ["Si", 0.1667, 0.1667, 0.4476], ["Si", 0.3333, 0.5, 0.4476], ["Si", 0.5, 0.8333, 0.4476], ["Si", 0.5, 0.3333, 0.4476], ["Si", 0.6667, 0.6667, 0.4476], ["Si", 0.8333, 0.0, 0.4476], ["Si", 0.6667, 0.1667, 0.4476], ["Si", 0.8333, 0.5, 0.4476], ["Si", 0.0, 0.8333, 0.4476], ["Si", 0.0, 0.3333, 0.4476], ["C", 1.0, 0.5, 0.4335], ["C", 0.1667, 0.8333, 0.4335], ["C", 0.0, 0.0, 0.4335], ["C", 0.1667, 0.3333, 0.4335], ["C", 0.3333, 0.6667, 0.4335], ["C", 0.3333, 0.1667, 0.4335], ["C", 0.5, 0.5, 0.4335], ["C", 0.6667, 0.8333, 0.4335], ["C", 0.5, 1.0, 0.4335], ["C", 0.6667, 0.3333, 0.4335], ["C", 0.8333, 0.6667, 0.4335], ["C", 0.8333, 0.1667, 0.4335], ["Si", 1.0, 0.5, 0.3908], ["Si", 0.1667, 0.8333, 0.3908], ["Si", 0.0, 0.0, 0.3908], ["Si", 0.1667, 0.3333, 0.3908], ["Si", 0.3333, 0.6667, 0.3908], ["Si", 0.3333, 0.1667, 0.3908], ["Si", 0.5, 0.5, 0.3908], ["Si", 0.6667, 0.8333, 0.3908], ["Si", 0.5, 1.0, 0.3908], ["Si", 0.6667, 0.3333, 0.3908], ["Si", 0.8333, 0.6667, 0.3908], ["Si", 0.8333, 0.1667, 0.3908], ["C", 0.1667, 0.6667, 0.3766], ["C", 0.3333, 0.0, 0.3766], ["C", 0.1667, 0.1667, 0.3766], ["C", 0.3333, 0.5, 0.3766], ["C", 0.5, 0.8333, 0.3766], ["C", 0.5, 0.3333, 0.3766], ["C", 0.6667, 0.6667, 0.3766], ["C", 0.8333, 0.0, 0.3766], ["C", 0.6667, 0.1667, 0.3766], ["C", 0.8333, 0.5, 0.3766], ["C", 0.0, 0.8333, 0.3766], ["C", 0.0, 0.3333, 0.3766], ["H", 0.1667, 0.6667, 0.3525], ["H", 0.3333, 0.0, 0.3525], ["H", 0.1667, 0.1667, 0.3525], ["H", 0.3333, 0.5, 0.3525], ["H", 0.5, 0.8333, 0.3525], ["H", 0.5, 0.3333, 0.3525], ["H", 0.6667, 0.6667, 0.3525], ["H", 0.8333, 0.0, 0.3525], ["H", 0.6667, 0.1667, 0.3525], ["H", 0.8333, 0.5, 0.3525], ["H", 0.0, 0.8333, 0.3525], ["H", 0.0, 0.3333, 0.3525], ["Si", 0.0029, 0.5071, 0.0003], ["Si", 0.1677, 0.8411, 0.9994], ["Si", 0.0023, 0.0074, 0.9991], ["Si", 0.1706, 0.3378, 0.9995], ["Si", 0.3334, 0.6703, 0.9988], ["Si", 0.3387, 0.1736, 0.0002], ["Si", 0.502, 0.5058, 0.0002], ["Si", 0.6654, 0.8384, 0.9992], ["Si", 0.503, 0.0039, 0.9987], ["Si", 0.6673, 0.3375, 0.0003], ["Si", 0.833, 0.675, 0.9994], ["Si", 0.8376, 0.1768, 0.0023], ["C", 0.1681, 0.6737, 0.0137], ["C", 0.3368, 0.005, 0.0133], ["C", 0.1698, 0.1706, 0.0137], ["C", 0.3349, 0.5047, 0.0137], ["C", 0.4996, 0.8375, 0.0136], ["C", 0.5027, 0.3386, 0.0145], ["C", 0.6671, 0.6726, 0.0141], ["C", 0.8351, 0.0058, 0.0136], ["C", 0.6665, 0.1702, 0.0142], ["C", 0.834, 0.5055, 0.0133], ["C", 0.0015, 0.8401, 0.0136], ["C", 0.0053, 0.3413, 0.0148], ["Si", 0.167, 0.668, 0.0565], ["Si", 0.334, 0.0005, 0.0565], ["Si", 0.1671, 0.1672, 0.0565], ["Si", 0.3335, 0.5009, 0.0564], ["Si", 0.4997, 0.834, 0.0564], ["Si", 0.5004, 0.3342, 0.0569], ["Si", 0.6666, 0.6677, 0.0566], ["Si", 0.8338, 0.0006, 0.0565], ["Si", 0.666, 0.1668, 0.0569], ["Si", 0.8333, 0.501, 0.0565], ["Si", 0.0003, 0.8345, 0.0565], ["Si", 0.0014, 0.335, 0.057], ["C", 0.1667, 0.5, 0.0708], ["C", 0.3333, 0.8333, 0.0708], ["C", 0.1667, 1.0, 0.0708], ["C", 0.3333, 0.3333, 0.0708], ["C", 0.5, 0.6667, 0.0708], ["C", 0.5, 0.1667, 0.0708], ["C", 0.6667, 0.5, 0.0708], ["C", 0.8333, 0.8333, 0.0708], ["C", 0.6667, 1.0, 0.0708], ["C", 0.8333, 0.3333, 0.0708], ["C", 0.0, 0.6667, 0.0708], ["C", 0.0, 0.1667, 0.0708], ["Si", 0.1667, 0.5, 0.1135], ["Si", 0.3333, 0.8333, 0.1135], ["Si", 0.1667, 1.0, 0.1135], ["Si", 0.3333, 0.3333, 0.1135], ["Si", 0.5, 0.6667, 0.1135], ["Si", 0.5, 0.1667, 0.1135], ["Si", 0.6667, 0.5, 0.1135], ["Si", 0.8333, 0.8333, 0.1135], ["Si", 0.6667, 1.0, 0.1135], ["Si", 0.8333, 0.3333, 0.1135], ["Si", 0.0, 0.6667, 0.1135], ["Si", 0.0, 0.1667, 0.1135], ["C", 0.1667, 0.6667, 0.1278], ["C", 0.3333, 0.0, 0.1278], ["C", 0.1667, 0.1667, 0.1278], ["C", 0.3333, 0.5, 0.1278], ["C", 0.5, 0.8333, 0.1278], ["C", 0.5, 0.3333, 0.1278], ["C", 0.6667, 0.6667, 0.1278], ["C", 0.8333, 0.0, 0.1278], ["C", 0.6667, 0.1667, 0.1278], ["C", 0.8333, 0.5, 0.1278], ["C", 0.0, 0.8333, 0.1278], ["C", 0.0, 0.3333, 0.1278], ["Si", 0.1667, 0.6667, 0.1703], ["Si", 0.3333, 0.0, 0.1703], ["Si", 0.1667, 0.1667, 0.1703], ["Si", 0.3333, 0.5, 0.1703], ["Si", 0.5, 0.8333, 0.1703], ["Si", 0.5, 0.3333, 0.1703], ["Si", 0.6667, 0.6667, 0.1703], ["Si", 0.8333, 0.0, 0.1703], ["Si", 0.6667, 0.1667, 0.1703], ["Si", 0.8333, 0.5, 0.1703], ["Si", 0.0, 0.8333, 0.1703], ["Si", 0.0, 0.3333, 0.1703], ["C", 1.0, 0.5, 0.1844], ["C", 0.1667, 0.8333, 0.1844], ["C", 0.0, 0.0, 0.1844], ["C", 0.1667, 0.3333, 0.1844], ["C", 0.3333, 0.6667, 0.1844], ["C", 0.3333, 0.1667, 0.1844], ["C", 0.5, 0.5, 0.1844], ["C", 0.6667, 0.8333, 0.1844], ["C", 0.5, 1.0, 0.1844], ["C", 0.6667, 0.3333, 0.1844], ["C", 0.8333, 0.6667, 0.1844], ["C", 0.8333, 0.1667, 0.1844], ["Si", 1.0, 0.5, 0.2271], ["Si", 0.1667, 0.8333, 0.2271], ["Si", 0.0, 0.0, 0.2271], ["Si", 0.1667, 0.3333, 0.2271], ["Si", 0.3333, 0.6667, 0.2271], ["Si", 0.3333, 0.1667, 0.2271], ["Si", 0.5, 0.5, 0.2271], ["Si", 0.6667, 0.8333, 0.2271], ["Si", 0.5, 1.0, 0.2271], ["Si", 0.6667, 0.3333, 0.2271], ["Si", 0.8333, 0.6667, 0.2271], ["Si", 0.8333, 0.1667, 0.2271], ["C", 0.1667, 0.6667, 0.2413], ["C", 0.3333, 0.0, 0.2413], ["C", 0.1667, 0.1667, 0.2413], ["C", 0.3333, 0.5, 0.2413], ["C", 0.5, 0.8333, 0.2413], ["C", 0.5, 0.3333, 0.2413], ["C", 0.6667, 0.6667, 0.2413], ["C", 0.8333, 0.0, 0.2413], ["C", 0.6667, 0.1667, 0.2413], ["C", 0.8333, 0.5, 0.2413], ["C", 0.0, 0.8333, 0.2413], ["C", 0.0, 0.3333, 0.2413], ["H", 0.1667, 0.6667, 0.2654], ["H", 0.3333, 0.0, 0.2654], ["H", 0.1667, 0.1667, 0.2654], ["H", 0.3333, 0.5, 0.2654], ["H", 0.5, 0.8333, 0.2654], ["H", 0.5, 0.3333, 0.2654], ["H", 0.6667, 0.6667, 0.2654], ["H", 0.8333, 0.0, 0.2654], ["H", 0.6667, 0.1667, 0.2654], ["H", 0.8333, 0.5, 0.2654], ["H", 0.0, 0.8333, 0.2654], ["H", 0.0, 0.3333, 0.2654], ["O", 0.7492, 0.69, 0.8223], ["Lu", 0.6156, 0.1223, 0.742], ["O", 0.4394, 0.3843, 0.7687], ["O", 0.3037, 0.1713, 0.8237], ["O", 0.3183, 0.1567, 0.6537], ["O", 0.1912, 0.5511, 0.77], ["Lu", 0.3215, 0.0039, 0.6859], ["Lu", 0.1959, 0.2103, 0.6857], ["O", 0.4778, 0.9881, 0.6555], ["O", 0.1011, 0.0663, 0.7264], ["O", 0.5039, 0.4903, 0.6572], ["O", 0.7421, 0.4877, 0.7856], ["O", 0.7087, 0.333, 0.7188], ["O", 0.5609, 0.2202, 0.9074], ["O", 0.136, 0.8366, 0.7137], ["O", 0.2581, 0.4206, 0.8404], ["O", 0.133, 0.2295, 0.7746], ["Zr", 0.682, 0.1718, 0.9336], ["O", 0.6971, 0.058, 0.7016], ["Lu", 0.8861, 0.479, 0.7502], ["O", 0.1642, 0.3309, 0.9629], ["Lu", 0.3646, 0.0136, 0.8095], ["O", 0.3242, 0.2761, 0.9066], ["O", 0.0072, 0.0147, 0.6554], ["O", 0.2752, 0.3873, 0.7155], ["O", 0.5264, 0.6457, 0.7859], ["O", 0.8412, 0.2023, 0.9657], ["Lu", 0.7123, 0.6594, 0.8693], ["O", 0.2743, 0.9609, 0.9004], ["O", 0.8349, 0.6881, 0.9629], ["O", 0.8205, 0.6438, 0.6559], ["Zr", 0.9733, 0.8371, 0.7399], ["Lu", 0.8332, 0.0685, 0.8646], ["O", 0.3503, 0.1807, 0.9627], ["O", 0.3846, 0.2018, 0.7118], ["Zr", 0.0985, 0.8102, 0.8785], ["O", 0.0224, 0.5094, 0.7103], ["Lu", 0.2032, 0.5081, 0.6879], ["O", 0.8409, 0.1618, 0.6515], ["O", 0.9369, 0.9365, 0.7759], ["O", 0.2531, 0.0026, 0.7702], ["Lu", 0.1087, 0.395, 0.8056], ["Lu", 0.0137, 0.3445, 0.9365], ["O", 0.3611, 0.6777, 0.7188], ["Zr", 0.2935, 0.2805, 0.86], ["Lu", 0.002, 0.6688, 0.6822], ["O", 0.83, 0.1141, 0.9135], ["Lu", 0.7217, 0.3747, 0.8757], ["O", 0.4261, 0.9493, 0.7207], ["O", 0.0036, 0.4929, 0.6542], ["O", 0.0038, 0.5101, 0.963], ["O", 0.9792, 0.2014, 0.7042], ["Lu", 0.1846, 0.0539, 0.9311], ["O", 0.3276, 0.675, 0.9624], ["Lu", 0.9094, 0.5981, 0.9306], ["O", 0.9437, 0.1657, 0.8182], ["Zr", 0.5817, 0.4986, 0.8035], ["O", 0.503, 0.495, 0.9635], ["Zr", 0.5864, 0.8533, 0.7947], ["O", 0.0058, 0.0138, 0.9614], ["O", 0.6793, 0.5202, 0.909], ["O", 0.6598, 0.965, 0.8305], ["O", 0.0231, 0.7066, 0.7678], ["O", 0.3399, 0.6754, 0.6559], ["O", 0.6585, 0.3285, 0.9625], ["O", 0.8733, 0.2679, 0.7599], ["O", 0.8306, 0.9004, 0.72], ["Lu", 0.249, 0.771, 0.7498], ["O", 0.0812, 0.1116, 0.8634], ["O", 0.9441, 0.4488, 0.8129], ["O", 0.9793, 0.8399, 0.9092], ["O", 0.1673, 0.8343, 0.6541], ["O", 0.565, 0.1558, 0.7886], ["Zr", 0.5072, 0.3618, 0.9334], ["O", 0.5107, 0.0096, 0.9603], ["Lu", 0.8183, 0.896, 0.931], ["Zr", 0.8417, 0.0035, 0.6822], ["O", 0.7535, 0.2191, 0.8565], ["O", 0.1229, 0.8601, 0.8322], ["O", 0.7414, 0.854, 0.8849], ["O", 0.169, 0.3453, 0.6538], ["O", 0.8388, 0.6347, 0.7176], ["Lu", 0.0683, 0.052, 0.8145], ["O", 0.5515, 0.4297, 0.8489], ["O", 0.6698, 0.8468, 0.6558], ["O", 0.6836, 0.3357, 0.6563], ["O", 0.1242, 0.6716, 0.9054], ["Lu", 0.7718, 0.2165, 0.8091], ["O", 0.7078, 0.9968, 0.7642], ["O", 0.3968, 0.8448, 0.7884], ["O", 0.6635, 0.8438, 0.9629], ["Lu", 0.3079, 0.8164, 0.9341], ["Zr", 0.2906, 0.1902, 0.7519], ["Lu", 0.5027, 0.8468, 0.6877], ["O", 0.8478, 0.3775, 0.9142], ["Lu", 0.6456, 0.4664, 0.6875], ["O", 0.1737, 0.8578, 0.9618], ["Zr", 0.9333, 0.1102, 0.75], ["Lu", 0.3585, 0.5303, 0.7522], ["O", 0.8917, 0.6164, 0.8649], ["Lu", 0.9321, 0.6459, 0.8138], ["Lu", 0.8424, 0.2989, 0.6865]]}, "structure_after_r2scan": {"lattice_angstrom": [[9.228, 5.328, 0.0], [-9.228, 5.328, 0.0], [0.0, 0.0, 44.352]], "sites_fractional": [["Si", 0.9998, 0.4941, 0.6171], ["Si", 0.1654, 0.8296, 0.6171], ["Si", 0.0021, 0.9989, 0.6178], ["Si", 0.1665, 0.3315, 0.6174], ["Si", 0.3334, 0.6644, 0.6185], ["Si", 0.3316, 0.1627, 0.6178], ["Si", 0.4987, 0.4951, 0.6202], ["Si", 0.6656, 0.8302, 0.6179], ["Si", 0.4957, 0.9949, 0.6186], ["Si", 0.6688, 0.3295, 0.6186], ["Si", 0.8289, 0.6595, 0.6186], ["Si", 0.8332, 0.1614, 0.6154], ["C", 0.1665, 0.6632, 0.6039], ["C", 0.3318, 0.9969, 0.6036], ["C", 0.1667, 0.1651, 0.6036], ["C", 0.3343, 0.4984, 0.6045], ["C", 0.4995, 0.8309, 0.6043], ["C", 0.5007, 0.3301, 0.6049], ["C", 0.6644, 0.6629, 0.6048], ["C", 0.8333, 0.9944, 0.6032], ["C", 0.6642, 0.1618, 0.6042], ["C", 0.8334, 0.4965, 0.6037], ["C", 0.9972, 0.8292, 0.6046], ["C", 0.9999, 0.3298, 0.6028], ["Si", 0.1668, 0.666, 0.5612], ["Si", 0.3333, 0.9996, 0.5611], ["Si", 0.1666, 0.1664, 0.5611], ["Si", 0.334, 0.5, 0.5616], ["Si", 0.4998, 0.8328, 0.5614], ["Si", 0.5002, 0.333, 0.5618], ["Si", 0.666, 0.6658, 0.5617], ["Si", 0.8334, 0.9985, 0.5608], ["Si", 0.6655, 0.1658, 0.5613], ["Si", 0.8332, 0.4994, 0.5612], ["Si", 0.999, 0.8325, 0.5614], ["Si", 0.0003, 0.3331, 0.5607], ["C", 0.1667, 0.5, 0.547], ["C", 0.3333, 0.8333, 0.547], ["C", 0.1667, 1.0, 0.547], ["C", 0.3333, 0.3333, 0.547], ["C", 0.5, 0.6667, 0.547], ["C", 0.5, 0.1667, 0.547], ["C", 0.6667, 0.5, 0.547], ["C", 0.8333, 0.8333, 0.547], ["C", 0.6667, 1.0, 0.547], ["C", 0.8333, 0.3333, 0.547], ["C", 0.0, 0.6667, 0.547], ["C", 0.0, 0.1667, 0.547], ["Si", 0.1667, 0.5, 0.5043], ["Si", 0.3333, 0.8333, 0.5043], ["Si", 0.1667, 1.0, 0.5043], ["Si", 0.3333, 0.3333, 0.5043], ["Si", 0.5, 0.6667, 0.5043], ["Si", 0.5, 0.1667, 0.5043], ["Si", 0.6667, 0.5, 0.5043], ["Si", 0.8333, 0.8333, 0.5043], ["Si", 0.6667, 1.0, 0.5043], ["Si", 0.8333, 0.3333, 0.5043], ["Si", 0.0, 0.6667, 0.5043], ["Si", 0.0, 0.1667, 0.5043], ["C", 0.1667, 0.6667, 0.4901], ["C", 0.3333, 0.0, 0.4901], ["C", 0.1667, 0.1667, 0.4901], ["C", 0.3333, 0.5, 0.4901], ["C", 0.5, 0.8333, 0.4901], ["C", 0.5, 0.3333, 0.4901], ["C", 0.6667, 0.6667, 0.4901], ["C", 0.8333, 0.0, 0.4901], ["C", 0.6667, 0.1667, 0.4901], ["C", 0.8333, 0.5, 0.4901], ["C", 0.0, 0.8333, 0.4901], ["C", 0.0, 0.3333, 0.4901], ["Si", 0.1667, 0.6667, 0.4476], ["Si", 0.3333, 0.0, 0.4476], ["Si", 0.1667, 0.1667, 0.4476], ["Si", 0.3333, 0.5, 0.4476], ["Si", 0.5, 0.8333, 0.4476], ["Si", 0.5, 0.3333, 0.4476], ["Si", 0.6667, 0.6667, 0.4476], ["Si", 0.8333, 0.0, 0.4476], ["Si", 0.6667, 0.1667, 0.4476], ["Si", 0.8333, 0.5, 0.4476], ["Si", 0.0, 0.8333, 0.4476], ["Si", 0.0, 0.3333, 0.4476], ["C", 1.0, 0.5, 0.4335], ["C", 0.1667, 0.8333, 0.4335], ["C", 0.0, 0.0, 0.4335], ["C", 0.1667, 0.3333, 0.4335], ["C", 0.3333, 0.6667, 0.4335], ["C", 0.3333, 0.1667, 0.4335], ["C", 0.5, 0.5, 0.4335], ["C", 0.6667, 0.8333, 0.4335], ["C", 0.5, 1.0, 0.4335], ["C", 0.6667, 0.3333, 0.4335], ["C", 0.8333, 0.6667, 0.4335], ["C", 0.8333, 0.1667, 0.4335], ["Si", 1.0, 0.5, 0.3908], ["Si", 0.1667, 0.8333, 0.3908], ["Si", 0.0, 0.0, 0.3908], ["Si", 0.1667, 0.3333, 0.3908], ["Si", 0.3333, 0.6667, 0.3908], ["Si", 0.3333, 0.1667, 0.3908], ["Si", 0.5, 0.5, 0.3908], ["Si", 0.6667, 0.8333, 0.3908], ["Si", 0.5, 1.0, 0.3908], ["Si", 0.6667, 0.3333, 0.3908], ["Si", 0.8333, 0.6667, 0.3908], ["Si", 0.8333, 0.1667, 0.3908], ["C", 0.1667, 0.6667, 0.3766], ["C", 0.3333, 0.0, 0.3766], ["C", 0.1667, 0.1667, 0.3766], ["C", 0.3333, 0.5, 0.3766], ["C", 0.5, 0.8333, 0.3766], ["C", 0.5, 0.3333, 0.3766], ["C", 0.6667, 0.6667, 0.3766], ["C", 0.8333, 0.0, 0.3766], ["C", 0.6667, 0.1667, 0.3766], ["C", 0.8333, 0.5, 0.3766], ["C", 0.0, 0.8333, 0.3766], ["C", 0.0, 0.3333, 0.3766], ["H", 0.1667, 0.6667, 0.3525], ["H", 0.3333, 0.0, 0.3525], ["H", 0.1667, 0.1667, 0.3525], ["H", 0.3333, 0.5, 0.3525], ["H", 0.5, 0.8333, 0.3525], ["H", 0.5, 0.3333, 0.3525], ["H", 0.6667, 0.6667, 0.3525], ["H", 0.8333, 0.0, 0.3525], ["H", 0.6667, 0.1667, 0.3525], ["H", 0.8333, 0.5, 0.3525], ["H", 0.0, 0.8333, 0.3525], ["H", 0.0, 0.3333, 0.3525], ["Si", 0.9983, 0.506, 0.002], ["Si", 0.1688, 0.8392, 0.9999], ["Si", 0.0001, 0.0037, 0.9987], ["Si", 0.1676, 0.3356, 0.9989], ["Si", 0.328, 0.6634, 0.999], ["Si", 0.3366, 0.17, 0.0004], ["Si", 0.5003, 0.5014, 0.9994], ["Si", 0.6624, 0.834, 0.9992], ["Si", 0.5039, 0.0037, 0.9995], ["Si", 0.6677, 0.3372, 0.0003], ["Si", 0.8307, 0.6731, 0.0], ["Si", 0.8393, 0.1745, 0.0016], ["C", 0.167, 0.6715, 0.0143], ["C", 0.3367, 0.0036, 0.0139], ["C", 0.1675, 0.1685, 0.0132], ["C", 0.3338, 0.5015, 0.0134], ["C", 0.496, 0.8334, 0.0131], ["C", 0.5011, 0.3357, 0.0144], ["C", 0.6643, 0.6692, 0.0142], ["C", 0.8333, 0.0022, 0.0134], ["C", 0.6683, 0.17, 0.0141], ["C", 0.8313, 0.5048, 0.0144], ["C", 0.0012, 0.8377, 0.0135], ["C", 0.0041, 0.3404, 0.015], ["Si", 0.1671, 0.6678, 0.0568], ["Si", 0.3341, 0.0004, 0.0566], ["Si", 0.1666, 0.1668, 0.0563], ["Si", 0.3335, 0.5003, 0.0563], ["Si", 0.4988, 0.8329, 0.0562], ["Si", 0.5002, 0.3337, 0.0568], ["Si", 0.6659, 0.6669, 0.0565], ["Si", 0.8334, 0.9999, 0.0563], ["Si", 0.6664, 0.1669, 0.0567], ["Si", 0.8325, 0.5007, 0.0569], ["Si", 0.0003, 0.8342, 0.0564], ["Si", 0.0012, 0.3347, 0.057], ["C", 0.1667, 0.5, 0.0708], ["C", 0.3333, 0.8333, 0.0708], ["C", 0.1667, 1.0, 0.0708], ["C", 0.3333, 0.3333, 0.0708], ["C", 0.5, 0.6667, 0.0708], ["C", 0.5, 0.1667, 0.0708], ["C", 0.6667, 0.5, 0.0708], ["C", 0.8333, 0.8333, 0.0708], ["C", 0.6667, 1.0, 0.0708], ["C", 0.8333, 0.3333, 0.0708], ["C", 0.0, 0.6667, 0.0708], ["C", 0.0, 0.1667, 0.0708], ["Si", 0.1667, 0.5, 0.1135], ["Si", 0.3333, 0.8333, 0.1135], ["Si", 0.1667, 1.0, 0.1135], ["Si", 0.3333, 0.3333, 0.1135], ["Si", 0.5, 0.6667, 0.1135], ["Si", 0.5, 0.1667, 0.1135], ["Si", 0.6667, 0.5, 0.1135], ["Si", 0.8333, 0.8333, 0.1135], ["Si", 0.6667, 1.0, 0.1135], ["Si", 0.8333, 0.3333, 0.1135], ["Si", 0.0, 0.6667, 0.1135], ["Si", 0.0, 0.1667, 0.1135], ["C", 0.1667, 0.6667, 0.1278], ["C", 0.3333, 0.0, 0.1278], ["C", 0.1667, 0.1667, 0.1278], ["C", 0.3333, 0.5, 0.1278], ["C", 0.5, 0.8333, 0.1278], ["C", 0.5, 0.3333, 0.1278], ["C", 0.6667, 0.6667, 0.1278], ["C", 0.8333, 0.0, 0.1278], ["C", 0.6667, 0.1667, 0.1278], ["C", 0.8333, 0.5, 0.1278], ["C", 0.0, 0.8333, 0.1278], ["C", 0.0, 0.3333, 0.1278], ["Si", 0.1667, 0.6667, 0.1703], ["Si", 0.3333, 0.0, 0.1703], ["Si", 0.1667, 0.1667, 0.1703], ["Si", 0.3333, 0.5, 0.1703], ["Si", 0.5, 0.8333, 0.1703], ["Si", 0.5, 0.3333, 0.1703], ["Si", 0.6667, 0.6667, 0.1703], ["Si", 0.8333, 0.0, 0.1703], ["Si", 0.6667, 0.1667, 0.1703], ["Si", 0.8333, 0.5, 0.1703], ["Si", 0.0, 0.8333, 0.1703], ["Si", 0.0, 0.3333, 0.1703], ["C", 1.0, 0.5, 0.1844], ["C", 0.1667, 0.8333, 0.1844], ["C", 0.0, 0.0, 0.1844], ["C", 0.1667, 0.3333, 0.1844], ["C", 0.3333, 0.6667, 0.1844], ["C", 0.3333, 0.1667, 0.1844], ["C", 0.5, 0.5, 0.1844], ["C", 0.6667, 0.8333, 0.1844], ["C", 0.5, 1.0, 0.1844], ["C", 0.6667, 0.3333, 0.1844], ["C", 0.8333, 0.6667, 0.1844], ["C", 0.8333, 0.1667, 0.1844], ["Si", 1.0, 0.5, 0.2271], ["Si", 0.1667, 0.8333, 0.2271], ["Si", 0.0, 0.0, 0.2271], ["Si", 0.1667, 0.3333, 0.2271], ["Si", 0.3333, 0.6667, 0.2271], ["Si", 0.3333, 0.1667, 0.2271], ["Si", 0.5, 0.5, 0.2271], ["Si", 0.6667, 0.8333, 0.2271], ["Si", 0.5, 1.0, 0.2271], ["Si", 0.6667, 0.3333, 0.2271], ["Si", 0.8333, 0.6667, 0.2271], ["Si", 0.8333, 0.1667, 0.2271], ["C", 0.1667, 0.6667, 0.2413], ["C", 0.3333, 0.0, 0.2413], ["C", 0.1667, 0.1667, 0.2413], ["C", 0.3333, 0.5, 0.2413], ["C", 0.5, 0.8333, 0.2413], ["C", 0.5, 0.3333, 0.2413], ["C", 0.6667, 0.6667, 0.2413], ["C", 0.8333, 0.0, 0.2413], ["C", 0.6667, 0.1667, 0.2413], ["C", 0.8333, 0.5, 0.2413], ["C", 0.0, 0.8333, 0.2413], ["C", 0.0, 0.3333, 0.2413], ["H", 0.1667, 0.6667, 0.2654], ["H", 0.3333, 0.0, 0.2654], ["H", 0.1667, 0.1667, 0.2654], ["H", 0.3333, 0.5, 0.2654], ["H", 0.5, 0.8333, 0.2654], ["H", 0.5, 0.3333, 0.2654], ["H", 0.6667, 0.6667, 0.2654], ["H", 0.8333, 0.0, 0.2654], ["H", 0.6667, 0.1667, 0.2654], ["H", 0.8333, 0.5, 0.2654], ["H", 0.0, 0.8333, 0.2654], ["H", 0.0, 0.3333, 0.2654], ["O", 0.761, 0.6589, 0.8209], ["Lu", 0.6045, 0.1064, 0.7412], ["O", 0.4329, 0.3597, 0.7703], ["O", 0.2859, 0.1379, 0.8235], ["O", 0.3197, 0.1521, 0.6546], ["O", 0.1955, 0.5322, 0.7716], ["Lu", 0.3174, 0.99, 0.6857], ["Lu", 0.1911, 0.1964, 0.687], ["O", 0.4775, 0.981, 0.6558], ["O", 0.093, 0.0524, 0.7282], ["O", 0.5037, 0.4893, 0.657], ["O", 0.7434, 0.4336, 0.7894], ["O", 0.6994, 0.3194, 0.7176], ["O", 0.571, 0.2132, 0.9091], ["O", 0.1313, 0.8236, 0.714], ["O", 0.2537, 0.3974, 0.8413], ["O", 0.1249, 0.2084, 0.7761], ["Zr", 0.7057, 0.1685, 0.9348], ["O", 0.6945, 0.046, 0.702], ["Lu", 0.8757, 0.4662, 0.748], ["O", 0.1623, 0.3358, 0.9624], ["Lu", 0.3518, 0.9821, 0.8101], ["O", 0.3199, 0.2528, 0.906], ["O", 0.0061, 0.0082, 0.6555], ["O", 0.277, 0.3775, 0.7147], ["O", 0.5434, 0.63, 0.7837], ["O", 0.8524, 0.1958, 0.9653], ["Lu", 0.7088, 0.6347, 0.8678], ["O", 0.2775, 0.9429, 0.9014], ["O", 0.8269, 0.6847, 0.9633], ["O", 0.8197, 0.641, 0.6559], ["Zr", 0.9694, 0.8254, 0.7407], ["Lu", 0.8053, 0.0357, 0.8634], ["O", 0.3461, 0.171, 0.9629], ["O", 0.3711, 0.1761, 0.7141], ["Zr", 0.1052, 0.7779, 0.881], ["O", 0.0238, 0.5021, 0.7107], ["Lu", 0.2034, 0.4983, 0.6878], ["O", 0.8375, 0.153, 0.6517], ["O", 0.9222, 0.9172, 0.7764], ["O", 0.2336, 0.9689, 0.7711], ["Lu", 0.1069, 0.3757, 0.807], ["Lu", 0.0954, 0.4491, 0.9356], ["O", 0.3633, 0.6639, 0.7193], ["Zr", 0.2845, 0.2523, 0.8601], ["Lu", 0.9989, 0.6602, 0.6818], ["O", 0.7692, 0.0531, 0.9113], ["Lu", 0.7263, 0.3514, 0.8766], ["O", 0.4191, 0.931, 0.7204], ["O", 0.0023, 0.486, 0.6544], ["O", 0.993, 0.518, 0.965], ["O", 0.976, 0.1898, 0.7047], ["Lu", 0.1788, 0.0339, 0.9315], ["O", 0.3022, 0.6501, 0.9617], ["Lu", 0.8851, 0.583, 0.9314], ["O", 0.9222, 0.1455, 0.8171], ["Zr", 0.5885, 0.4726, 0.803], ["O", 0.4997, 0.4843, 0.9627], ["Zr", 0.5837, 0.8309, 0.7933], ["O", 0.0018, 0.0037, 0.961], ["O", 0.6725, 0.5031, 0.9083], ["O", 0.637, 0.8929, 0.8334], ["O", 0.0127, 0.6831, 0.7682], ["O", 0.3367, 0.6686, 0.656], ["O", 0.6679, 0.337, 0.9626], ["O", 0.8722, 0.2622, 0.7595], ["O", 0.8271, 0.8868, 0.7196], ["Lu", 0.2424, 0.7488, 0.7497], ["O", 0.0685, 0.0941, 0.8627], ["O", 0.9556, 0.434, 0.8205], ["O", 0.987, 0.816, 0.9115], ["O", 0.1619, 0.8263, 0.6541], ["O", 0.5484, 0.1303, 0.7876], ["Zr", 0.5029, 0.3427, 0.9339], ["O", 0.5143, 0.0085, 0.9614], ["Lu", 0.8113, 0.8763, 0.9316], ["Zr", 0.8398, 0.9935, 0.682], ["O", 0.7157, 0.18, 0.8529], ["O", 0.1377, 0.8196, 0.8352], ["O", 0.7526, 0.8285, 0.8847], ["O", 0.1681, 0.3351, 0.6544], ["O", 0.8323, 0.6216, 0.7179], ["Lu", 0.0511, 0.0389, 0.8142], ["O", 0.5445, 0.4061, 0.8473], ["O", 0.6684, 0.8394, 0.6557], ["O", 0.6847, 0.3325, 0.656], ["O", 0.1457, 0.6486, 0.9082], ["Lu", 0.7661, 0.2259, 0.8068], ["O", 0.704, 0.9894, 0.7645], ["O", 0.3929, 0.8219, 0.7875], ["O", 0.6541, 0.8318, 0.9628], ["Lu", 0.3331, 0.8308, 0.936], ["Zr", 0.2823, 0.1632, 0.7543], ["Lu", 0.5009, 0.8345, 0.6874], ["O", 0.8699, 0.368, 0.9133], ["Lu", 0.6445, 0.4634, 0.6863], ["O", 0.184, 0.8567, 0.9623], ["Zr", 0.9243, 0.0971, 0.7503], ["Lu", 0.3611, 0.5127, 0.7524], ["O", 0.894, 0.5972, 0.8679], ["Lu", 0.9448, 0.6248, 0.8158], ["Lu", 0.8395, 0.2889, 0.6861]]}, "definitions": "The barrier for holes is the channel's valence edge less the insulator's, and that for electrons is the insulator's conduction edge less the channel's. By our own rule, the glass's valence edge passes over one filled level for every 20 anions, which in oxides usually puts it 0.2 to 0.7 eV under the highest, and with nitrogen can put it further. Its conduction edge passes over up to as many empty levels that are spread over fewer than ten atoms.", "run_times": ["r²SCAN and HSE06 on the channel's crystal (8 atoms): 8 s on 16 vCPUs (Intel Xeon).", "melt, quench and vibrations of the glass with PET-MAD, 6 runs (98 atoms): 1,719 to 1,880 s each on 4 vCPUs (AMD EPYC).", "r²SCAN relaxation of the glass in the DFT code, 6 runs (98 atoms): 248 to 1,108 s each on 16 vCPUs (AMD EPYC, Intel Xeon).", "levels of the glass in the DFT code, once with HSE06 and twice with dielectric-dependent PBE0, 6 runs (98 atoms): 368 to 1,515 s each on 16 vCPUs (AMD EPYC, Intel Xeon).", "melt and quench of the insulator on the channel with PET-MAD, 10 runs (270 atoms): 746 to 1,588 s each on 16 vCPUs (AMD EPYC, Intel Xeon).", "r²SCAN relaxation of the stack in the DFT code, 10 runs (366 atoms): 353 to 1,297 s each on 16 vCPUs (Intel Xeon)."]}